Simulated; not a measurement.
{"formula": "SnAtBr", "space_group": "Pnma", "property": "electric field gradients and quadrupole couplings", "method": {"name": "r²SCAN+rVV10", "program": "dft", "known_error": "In our tests on 74 crystals, 83 quadrupole couplings of various elements lay typically 10% from the measured ones, and within 25% four times in five, though small ones can be far off."}, "notes": ["The gradients are for atoms at rest. Vzz is the tensor's principal value of largest size. A coupling is the size of eQVzz/h, for the isotope's tabulated quadrupole moment Q (Stone, IAEA, INDC(NDS)-0833, 2021).", "Spin–orbit coupling is left out, which can move the gradients at and beside Sn and At. In our tests it moved some heavy elements' by next to nothing, and Bi's in Bi₂Se₃ by over half.", "We haven't compared a gradient at At with measurement, so the known error doesn't cover it.", "The remaining notes are on the crystal's structure and ground state.", "Nearly all the compounds of At from which the hull is built are copies of like elements' compounds, so a missing competing phase is likelier than usual.", "Spin–orbit coupling, left out unless a result names it, is strong in At. In our r²SCAN tests it raised four astatides' formation energies by 0.2 eV per At atom, lowered KAtF₄'s by as much, and narrowed the astatides' gaps by up to 0.9 eV.", "The gap in r²SCAN+rVV10 is typically 20 to 30% too narrow, by our tests.", "With spin–orbit coupling a gap in r²SCAN+rVV10 is usually too narrow, so it needn't be nearer the real one than the gap without."], "values": {"sites": {"Sn": {"Vzz_1e21_V_per_m2": -6.29, "asymmetry": 0.71}, "At": {"Vzz_1e21_V_per_m2": -74.5, "asymmetry": 0.01}, "Br": {"Vzz_1e21_V_per_m2": 15.9, "asymmetry": 0.17, "Vzz_axis": "towards a neighbouring Sn", "isotope": "79Br", "quadrupole_coupling_size_MHz": 119, "highest_NQR_line_MHz": 59.6}}}, "structure": {"cell": {"a": 8.958, "b": 4.427, "c": 10.726}, "sites": [["Sn", "4c", 0.1279, 0.25, 0.1569], ["At", "4c", 0.5054, 0.25, 0.833], ["Br", "4c", 0.3465, 0.25, 0.4481]], "relaxed_in": "r²SCAN+rVV10", "starting_structure": "a guess, made by putting other elements into another crystal's structure, with its cell estimated from like compounds, by learned potentials and a fit to DFT's volumes"}, "ground_state": {"method": "r²SCAN+rVV10", "program": "dft", "energy_above_hull_meV_per_atom": 0, "magnetic_order": "none"}, "notes_on_the_results": {"notes": ["By Löwdin's projections, Br's p orbital along the axis of Vzz holds 1.66 electrons, and the two across it 1.84 each on average. These counts move charge from anions to cations, so they compare only between sites with like neighbours, and to about 0.03 electron. In our tests an imbalance of under 0.2 electron followed the gradient poorly."]}, "run_times": {"this_property": ["r²SCAN+rVV10 single point with electric field gradients (12 atoms, 108 k-points): 36 s on 4 vCPUs (Intel Xeon).", "r²SCAN+rVV10 single point (12 atoms, 108 k-points): 64 s on 4 vCPUs (Intel Xeon).", "Together these used 6.7 vCPU-minutes."]}}